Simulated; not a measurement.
{"formula": "MnNi2Al4", "space_group": "R-3m", "property": "relaxed structure and formation energy", "method": {"name": "r²SCAN", "program": "dft", "known_error": "On magnetic metals in our tests, it missed measured formation enthalpies by 0.08 eV per atom and volumes by 2% on average. Its competing phases and elements may have used any of our builds. Put on one zero, their energies agreed within 0.13 meV per atom in nine of ten, but about one magnetic run in fifty ended in another state."}, "notes": ["A learned potential took the relaxation's first steps, and DFT finished it. No distortion of lower symmetry was looked for, except any that an order of spins or orbitals brings, so the crystal may be unstable against one.", "The hull is built from a list of measured and predicted phases of these elements, in the same method. Most of those were relaxed by a learned potential and then loosely by DFT, which in a few left the potential's cell as it was.", "In our tests the cohesive energies of 22 transition metals missed by 0.4 eV per atom on average, and a compound carries its elements' errors in proportion.", "The states at the Fermi level are averaged over about 0.1 eV.", "A label such as Al1 counts that element's sites, in the structure's order.", "The formation energy is relative to antiferromagnetic δ-Mn (lower in r²SCAN than its usual form), ferromagnetic fcc Ni and fcc Al.", "Our list of phases has no other structure of this formula, so none was compared.", "r²SCAN can give a metal moments that are too large, or that the real one lacks, and can choose the wrong order."], "structure": {"cell": {"a": 4.09, "c": 19.628}, "sites": [["Mn", "3a", 0, 0, 0], ["Ni", "6c", 0, 0, 0.2554], ["Al", "6c", 0, 0, 0.1312], ["Al", "6c", 0, 0, 0.3867]], "relaxed_in": "r²SCAN", "before_relaxation": {"source": "a calculated one from the Alexandria database", "space_group": "R-3m", "cell": {"a": 4.086, "c": 19.694}, "sites": [["Mn", "3a", 0, 0, 0], ["Ni", "6c", 0, 0, 0.2542], ["Al", "6c", 0, 0, 0.1293], ["Al", "6c", 0, 0, 0.3831]]}}, "values": {"formation_energy_eV_per_atom": -0.53, "energy_above_hull_meV_per_atom": 19, "cohesive_energy_eV_per_atom": 4.37, "band_gap_eV": 0.0, "states_at_fermi_level_per_eV_per_atom": 0.3, "unenhanced_sommerfeld_coefficient_mJ_per_K2_per_mol_of_atoms": 0.7, "density_g_per_cm3": 4.91, "volume_Å3_per_atom": 13.54, "magnetic_order": "antiferromagnetic", "kind_of_order_is_decided_in_this_method": true, "net_moment_μB_per_formula_unit": 0.0, "dimensions_of_bonding": 3, "is_polar": false, "nearest_neighbours_Å": {"Ni–Al": 2.41, "Mn–Al": 2.57}, "neighbours": {"Mn": "8 Al (2 at 2.57 and 6 at 2.58 Å) and 6 Ni at 2.81 Å", "Ni": "8 Al (3 at 2.41, 1 at 2.44 and 4 at 2.58 Å) and 3 Mn at 2.81 Å", "Al1": "4 Ni (1 at 2.44 and 3 at 2.58 Å), 1 Mn at 2.57 Å and 6 Al (3 at 2.74 and 3 at 2.81 Å)", "Al2": "4 Ni (3 at 2.41 and 1 at 2.58 Å), 3 Mn at 2.58 Å and 3 Al at 2.81 Å"}, "shortest_distances_of_other_pairs_Å": {"Ni–Ni": 3.86}, "lowest_mixture_of_other_formulas": [{"formula": "Ni2Al3", "space_group": "P-3m1", "share_of_atoms": 0.714, "formation_energy_eV_per_atom": -0.64, "structure_is_from": "the Materials Project"}, {"formula": "MnAl", "space_group": "P4/mmm", "share_of_atoms": 0.286, "formation_energy_eV_per_atom": -0.324, "structure_is_from": "the Materials Project"}], "energy_above_that_mixture_meV_per_atom": 19}, "notes_on_the_results": {"notes": ["The relaxed crystal is itself among the listed phases, one from Alexandria.", "Its electrons could fill whole bands, but these overlap the next by at least 1.67 eV."]}, "run_times": {"relaxation_and_ground_state": ["The learned potential PET-OMat, first guess at the structure, which DFT may not use (7 atoms): 10 s on 4 vCPUs (AMD EPYC).", "r²SCAN single point, 6 runs (spin-polarised): from 5 s (7 atoms, 392 k-points, light settings) to 10 s (7 atoms, 864 k-points) on 4 vCPUs, summing to 43 s.", "r²SCAN single point, 5 runs (spin-polarised): from 8 s (14 atoms, 196 k-points, light settings) to 22 s (28 atoms, 128 k-points, light settings) on 16 vCPUs (Intel Xeon), summing to 71 s.", "r²SCAN relaxation, 2 runs (spin-polarised): 7 s (14 atoms, 432 k-points, 4 steps) and 16 s (7 atoms, 500 k-points, 6 steps) on 16 vCPUs (Intel Xeon).", "r²SCAN single point with band energies (14 atoms, 432 k-points, bands at 111 k-points, spin-polarised): 23 s on 16 vCPUs (Intel Xeon).", "Together these used 35 vCPU-minutes."]}}